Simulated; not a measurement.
{"material": "amorphous Si₇₆P₂₄ oxide", "nominal_atomic_percent": {"O": 67.95, "P": 7.69, "Si": 24.36}, "how_its_cells_were_made": "The learned potential PET-MAD-S 1.6 cooled 6 melts of about 102 atoms (starting temperature 4200 to 4500 K) at 92 to 99 K/ps, with its pressure corrected to DFT's, to 45% of their starting temperature, and then to 300 K in a few ps. VASP, in r²SCAN+rVV10 without spin, then relaxed each glass's atoms and volume at 0 K. Springs kept the hot anions from pairing. So fast a quench leaves more disorder than a real glass has, and the composition may really crystallise or unmix.", "cell": "Number 1 of 6. One cell's values scatter about the glass's.", "atoms_in_the_cell": {"O": 68, "P": 8, "Si": 24}, "structure": {"method": "A learned potential's quench, last relaxed in r²SCAN+rVV10 by our DFT code.", "cubic_cell_side_angstrom": 11.433, "positions_angstrom": {"O": [[6.61, 5.48, 10.51], [9.62, 2.7, 10.12], [8.61, 0.78, 0.31], [10.1, 1.04, 3.2], [1.14, 3.29, 3.92], [1.04, 0.82, 2.24], [4.28, 9.49, 11.39], [3.26, 11.21, 1.37], [10.74, 6.17, 6.7], [6.03, 5.89, 7.54], [6.3, 8.26, 6.62], [1.88, 7.06, 10.56], [2.97, 6.56, 3.38], [8.29, 6.93, 7.57], [3.65, 10.03, 6.78], [4.94, 3.88, 0.48], [3.58, 3.32, 5.06], [5.34, 5.6, 2.9], [7.8, 6.61, 2.78], [1.21, 9.27, 6.14], [10.46, 8.42, 0.6], [8.95, 6.96, 5.06], [2.57, 5.0, 0.33], [1.73, 9.87, 11.29], [7.27, 4.51, 1.39], [3.54, 3.3, 9.91], [4.0, 4.43, 7.74], [9.46, 2.37, 7.53], [7.09, 2.88, 10.76], [0.3, 1.95, 8.7], [7.9, 0.62, 9.51], [8.0, 2.27, 5.4], [2.84, 10.22, 4.31], [8.66, 7.23, 10.54], [9.16, 9.82, 10.2], [5.62, 2.12, 4.15], [6.65, 10.37, 11.08], [1.22, 6.73, 1.49], [2.78, 2.25, 7.85], [10.96, 10.36, 1.96], [4.48, 5.85, 5.45], [8.51, 9.82, 1.38], [2.93, 8.75, 1.83], [7.51, 8.94, 4.0], [0.32, 10.85, 4.22], [10.73, 4.43, 8.44], [1.58, 11.35, 7.68], [5.97, 3.7, 6.2], [7.27, 4.26, 3.96], [2.03, 8.94, 8.65], [11.04, 8.07, 9.53], [8.59, 4.64, 6.38], [1.69, 4.37, 8.69], [5.05, 7.95, 3.99], [5.76, 9.64, 2.13], [10.46, 3.31, 5.24], [6.53, 7.71, 9.1], [1.08, 8.37, 3.61], [1.23, 6.6, 8.05], [3.46, 1.55, 3.19], [3.92, 0.88, 5.52], [6.31, 7.81, 0.26], [5.44, 10.41, 4.66], [9.81, 8.36, 3.0], [1.04, 4.39, 6.26], [0.09, 5.33, 11.16], [0.89, 1.9, 6.06], [2.74, 2.36, 0.82]], "P": [[0.59, 3.27, 5.26], [2.96, 3.63, 8.52], [1.33, 5.96, 0.12], [9.84, 9.28, 1.73], [11.22, 0.17, 2.95], [2.94, 9.83, 0.67], [4.09, 2.07, 4.52], [6.75, 7.29, 7.6]], "Si": [[9.18, 6.15, 6.43], [8.49, 7.71, 3.74], [2.58, 1.16, 1.9], [8.12, 10.95, 10.77], [5.82, 9.34, 0.55], [6.48, 4.18, 0.03], [6.71, 3.09, 4.9], [7.06, 7.03, 10.49], [3.41, 3.63, 0.08], [1.35, 9.64, 4.58], [5.08, 4.95, 6.63], [4.47, 6.46, 3.95], [5.96, 9.23, 3.68], [2.13, 9.87, 7.35], [9.14, 3.13, 6.16], [2.05, 7.59, 2.58], [9.81, 8.38, 10.51], [1.34, 1.48, 7.57], [0.42, 5.27, 7.57], [1.15, 7.69, 9.21], [6.92, 5.26, 2.75], [4.02, 10.68, 5.34], [10.41, 2.89, 8.75], [8.31, 1.84, 10.52]]}}, "density": {"method": "The volume that VASP's r²SCAN+rVV10 gave after the learned potential's quench.", "known_error": "It was 4% from the measured density (root mean square) in 45 oxide glasses and dense films.", "g_per_cm3": 2.23}, "thermal_conductivity": {"method": "Calculated by the harmonic theory of Allen and Feldman, in r²SCAN+rVV10 without spin, by our plane-wave PAW DFT code. That relaxed the cell's atoms again at its volume, to 0.003 eV/Å, and found its force constants by perturbation theory, at 500 eV and Γ. They were interpolated to 4×4×4 wavevectors, with the long-ranged forces of the Born charges. A mode's diffusivity sums its couplings to the others by the heat flux, and we gave that sum's delta function a Gaussian's standard deviation of 1.5 meV, which is four spacings of the lower half of the modes. The modes have Bose–Einstein statistics, and the structure is frozen at every temperature. Anharmonicity, the long free paths of sound waves, any electrons' heat and a film's interfaces are left out.", "known_error": "It usually reads low, and it failed its check on films. For about 55 bulk oxide glasses at room temperature, it gave a median 0.8 of the measured value, and 0.65 to 1.1 for eight in ten. About a quarter of those were measured as diffusivities, which we multiplied by our own heat capacities. For 19 oxide and nitride films the median was 0.8 too, but that range was 0.5 to 1.6, and it predicted the changes between one laboratory's films no better than assuming none. In–Zn and In–Ga–Zn oxides read 0.45 to 0.75, and no oxide of Hf or Zr could be checked. Other temperatures are nearly unchecked, and the cold values can be much lower still, as Si₃N₄'s was at 100 K.", "at_300_k_w_per_m_k": 0.822, "along_x_y_and_z_at_300_k_w_per_m_k": [0.808, 0.912, 0.747], "by_temperature_w_per_m_k": {"100 K": 0.413, "150 K": 0.572, "200 K": 0.682, "250 K": 0.762, "300 K": 0.822, "400 K": 0.905, "500 K": 0.957, "600 K": 0.992}}, "dielectric_response": {"method": "Perturbation theory in r²SCAN+rVV10 by our DFT code, on a shifted 2×2×2 mesh, with the ions' part from the harmonic modes at Γ. One soft mode can dominate that part in a cell.", "known_error": "These weren't themselves checked against measurements. In 356 oxide cells both constants were a median 2% above those of a method in VASP, whose static constant erred by about 25% against measured oxides. That one was 1.6 to 1.8 times too high for five of nine films with much La or Zr, and only 0.4 to 0.6 of the four highest measured constants, those of Nb₂O₅, SrTa₂O₆, LaLuO₃ and a bismuth borate.", "electronic_dielectric_constant": 2.14, "static_dielectric_constant": 4.06, "mean_born_charges_e": {"O": -1.56, "P": 3.41, "Si": 3.28}}, "run_times": ["r²SCAN+rVV10 relaxation, perturbation theory with a field and Allen–Feldman sums in our DFT code (100 atoms): 451 s on 16 vCPUs (AMD EPYC)."]}